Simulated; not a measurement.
{"formula": "KNO3", "space_group": "Pnma", "property": "relaxed structure and ground state", "method": {"name": "LDA", "program": "dft", "in_general": "The crystal is relaxed with density functional theory in a plane-wave PAW code, using LDA, the local density approximation, with spin. DFT starts from a learned potential's guess (PET-MAD or PET-OMat) where that lies near the starting structure, and from the starting structure too where the guess goes far. A few collinear magnetic orders are tried wherever a moment survives, and the relaxation keeps the starting symmetry unless such an order lowers it. All this is at 0 K, for perfectly ordered crystals, without zero-point energy, spin–orbit coupling, a Hubbard U or long-range dispersion forces.", "caveats": ["Its PAW files were made for PBE, and in tests two programs' LDA formation energies typically differed by 0.01 eV per atom, and by 0.02 in oxides."]}, "structure": {"cell": {"a": 5.915, "b": 5.272, "c": 8.953}, "sites": [["K", "4c", 0.2448, 0.25, 0.0831], ["N", "4c", 0.0953, 0.25, 0.7455], ["O", "4c", 0.0995, 0.25, 0.6063], ["O", "8d", 0.0954, 0.0451, 0.8152]], "relaxed_in": "LDA", "starting_structure": "a measured one from the Crystallography Open Database", "before_relaxation": {"space_group": "Pnma", "cell": {"a": 6.431, "b": 5.414, "c": 9.166}, "sites": [["K", "4c", 0.2432, 0.25, 0.0834], ["N", "4c", 0.0848, 0.25, 0.7452], ["O", "4c", 0.0893, 0.25, 0.6098], ["O", "8d", 0.0849, 0.0508, 0.8134]]}}, "values": {"volume_Å3_per_atom": 13.96, "density_g_per_cm3": 2.41, "formation_energy_eV_per_atom": -1.337, "band_gap_eV": 2.81, "least_direct_gap_eV": 2.81, "magnetic_order": "none"}, "measured": ["Measured at 298 K: a = 6.431 Å, b = 5.414 Å and c = 9.166 Å (Nimmo and Lucas, Journal of Physics C Solid State Physics, 1973; COD 9012754). The relaxed volume is 12.5% smaller. In the measured cell, the relaxed fractional coordinates put every atom within 0.08 Å of its measured place."], "notes_on_the_results": {"notes": ["Relaxed KNO₃: space group Pnma, 20 atoms in the primitive cell, 13.96 Å³ per atom, 2.41 g/cm³", "Neighbours: K has 9 O at 2.70 to 2.80 Å. N has 3 O at 1.25 Å. O1 has 1 N at 1.25 Å and 3 K (1 at 2.70 and 2 at 2.80 Å). O2 has 1 N at 1.25 Å and 3 K (1 at 2.70, 1 at 2.76 and 1 at 2.77 Å).", "Formation energy: −1.337 eV per atom, from bcc K (space group Im-3m), N₂ molecules and O₂ molecules.", "Magnetism: no moments survive from a start with parallel spins.", "Band gap (LDA): 2.81 eV, direct, at Γ. The valence bands are as high at a point near k = (0.22, 0, 0), to within 0.01 eV. Here k is in the reciprocal axes of the conventional cell."]}, "run_times": {"this_calculation": ["LDA single point, 2 runs (20 atoms): 7 s (36 k-points, spin-polarised) and 8 s (150 k-points) on 4 vCPUs (AMD EPYC).", "LDA relaxation (20 atoms, 36 k-points, 8 steps): 9 s on 4 vCPUs (AMD EPYC).", "LDA single point with band energies, 2 runs (20 atoms, 36 k-points): 5 s (bands at 12 k-points) and 7 s (bands at 49 k-points) on 4 vCPUs (AMD EPYC).", "Together these used 2.4 vCPU-minutes."]}}